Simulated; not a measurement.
{"formula": "KNa2P3O9", "space_group": "P-1", "property": "point defect", "of": {"defect": "interstitial H"}, "method": {"name": "HSE06 supercell at one k-point, with the atoms held where r²SCAN left them after a search in PBEsol, and corrected for its size", "program": "VASP 6.6.1, with our DFT code for the band gap and the permittivities, and pydefect 0.10.1 for the correction", "known_error": "Hydrogen's levels were 0.09 eV from measured ones on average in eight semiconductors, though in wide gaps it came out deep where a shallow state is also seen."}, "notes": ["Charges from +1 to −1 were calculated, in a supercell of 90 atoms whose images lie 10.8 Å apart. There, at one mean-value k-point, away from Γ, VASP relaxed eleven defect structures with PBEsol, and then, with r²SCAN, the best at each charge that the defect held. A relaxation stops, often at its first step in the second functional, once it is predicted to gain under 4 meV more in the first or 8 meV in the second, and that gain is counted. One that runs out of steps may have up to 50 meV left. The size correction (after Kumagai and Oba) uses a static permittivity of 5.4 to 6.7 by axis.", "Only its likeliest places were calculated, so a lower one may have been missed. Only the nearest neighbours are listed, so longer bonds may be left out.", "The remaining notes are on the crystal's structure and ground state.", "The gap in r²SCAN is typically 20 to 30% too narrow, by our tests."], "caution": "Some of these results are doubtful; see the notes after them.", "structure": {"cell": {"a": 6.728, "b": 6.878, "c": 9.449, "alpha": 86.91, "beta": 70.04, "gamma": 75.55}, "sites": [["K", "2i", 0.1588, 0.4648, 0.1628], ["Na", "2i", 0.2274, 0.9273, 0.8294], ["Na", "2i", 0.2851, 0.2166, 0.4869], ["P", "2i", 0.237, 0.7448, 0.4763], ["P", "2i", 0.2931, 0.9547, 0.1942], ["P", "2i", 0.3746, 0.3877, 0.7811], ["O", "2i", 0.0623, 0.6496, 0.5671], ["O", "2i", 0.1492, 0.8723, 0.3503], ["O", "2i", 0.1576, 0.0042, 0.0963], ["O", "2i", 0.248, 0.2659, 0.7386], ["O", "2i", 0.2583, 0.5785, 0.8697], ["O", "2i", 0.3326, 0.867, 0.548], ["O", "2i", 0.3943, 0.1067, 0.2294], ["O", "2i", 0.4317, 0.5682, 0.3662], ["O", "2i", 0.479, 0.7483, 0.1264]], "relaxed_in": "r²SCAN", "starting_structure": "a measured one from the Crystallography Open Database"}, "values": {"host_band_gap_eV": 7.16, "stable_charges": [1, -1], "transition_levels": [{"charges": "+1/-1", "above_valence_band_eV": 4.09, "below_conduction_band_eV": 3.07}]}, "ground_state": {"method": "r²SCAN", "program": "our DFT code", "energy_above_hull_meV_per_atom": 1, "magnetic_order": "none"}, "notes_on_the_results": {"notes": ["VASP then ran HSE06 on four of the defect's structures and on the perfect cell, with the atoms held. Those are the states that were stable in r²SCAN or might become so, and the hybrid hasn't tested any other charge. The valence-band top is the perfect cell's highest level, moved by r²SCAN's step from its k-point to the true top, and the gap of 7.2 eV is HSE06's by our DFT code.", "As the Fermi level rises through the gap, the defect's charge goes from +1 to −1. (+1/−1) lies 4.09 eV above the valence-band top and 3.07 eV below the conduction-band bottom. It takes more than one electron at once (negative U), and there the charge 0 lies 1.48 eV higher.", "Counting from the valence-band top, the study from r²SCAN's energies, in the same gap, has (+1/−1) at 3.96 eV.", "At a charge of +1, it has 1 O at 1.01 Å. At a charge of −1, it has 1 P at 1.40 Å, and one P atom has moved 0.9 Å towards it.", "HSE06 often makes so wide a gap too narrow, by a few tenths of an eV or, in the widest, by over 2 eV, so levels may lie further from one edge or both than is given, and one just inside the true gap may be missed."]}, "run_times": {"this_property": ["Our DFT code, r²SCAN single point (30 atoms, 24 k-points): 23 s on 4 vCPUs (AMD EPYC).", "Our DFT code, HSE06 single point with band energies (30 atoms, 18 k-points, bands at 3 k-points): 2.1 min on 16 vCPUs (AMD EPYC).", "Our DFT code, r²SCAN single point with band energies (30 atoms, 60 k-points, bands at 4 k-points): 13 s on 16 vCPUs (AMD EPYC).", "Our DFT code, r²SCAN DFPT Γ-point phonons, permittivity and Born charges with their ground state (30 atoms, 24 k-points, further k-points of its own for the field's response): 87 s on 16 vCPUs (AMD EPYC).", "pydefect, finite-size charge corrections, 17 runs: 2 to 3 s each on 4 vCPUs, summing to 42 s.", "Its runs, timed or not, include those on the perfect crystal, and the semilocal search for the defect's structures."]}}